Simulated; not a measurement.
{"formula": "CrNiPt2", "space_group": "I4/mmm", "property": "plasma frequency and Fermi velocity", "method": {"name": "r²SCAN", "program": "The DFT code and BoltzTraP2 26.3.1", "known_error": "In our tests on 28 metals, its plasma frequencies missed the measured ones by 13% in the median and were mostly too high, most of all in the magnets Fe and FeSn, at 1.7 and 2.6 times the measured."}, "notes": ["The sums over the Fermi surface are at 300 K, without spin–orbit coupling. The plasma frequency is Drude's, unscreened. All electrons are taken to have one mean free path λ, which isn't calculated. Correlations that make electrons heavier are left out.", "These are the figures of the magnetic order that is given, and can change much with that order.", "The remaining notes are on the crystal's structure and ground state.", "r²SCAN puts the magnetic metals Cr, Fe and Co too low in energy beside many of their compounds, so one that has been made can seem unstable, most of all where that element is among its competing phases.", "r²SCAN can give a metal moments that are too large, or that the real one lacks, and can choose the wrong order."], "caution": "Some of these results are doubtful; see the notes after them.", "structure": {"cell": {"a": 3.848, "c": 7.393}, "sites": [["Cr", "2a", 0, 0, 0], ["Ni", "2b", 0, 0, 0.5], ["Pt", "4d", 0, 0.5, 0.25]], "relaxed_in": "r²SCAN", "starting_structure": "a calculated one from the Alexandria database"}, "values": {"plasma_frequency_eV": 5.05, "rms_fermi_velocity_1e5_m_per_s": 3.84, "resistivity_times_mean_free_path_1e-16_ohm_m2": 7.96, "lowest_plasma_frequency_eV": 4.19, "highest_plasma_frequency_eV": 5.44, "resistivity_times_mean_free_path_along_best_axis_1e-16_ohm_m2": 7.01, "resistivity_times_mean_free_path_along_worst_axis_1e-16_ohm_m2": 10.9}, "ground_state": {"method": "r²SCAN", "program": "dft", "energy_above_hull_meV_per_atom": 15, "magnetic_order": "antiferromagnetic"}, "notes_on_the_results": {"notes": ["The plasma frequency is 5.44 eV in the ab plane and 4.19 along c, with a root mean square of 5.05. On their own k-mesh, these sums have 0.91 states per eV and atom at the Fermi level.", "The resistivity times λ is 7.01 × 10⁻¹⁶ Ω m² in the ab plane and 10.9 along c, with a harmonic mean of 7.96.", "These figures aren't quite converged: between the two densest k-meshes that were used, the lowest, the middle and the highest plasma frequency differ by 0.25, 0.12 and 0.13 eV, and their root mean square by 3%.", "A check of the slopes at some points suggests that the interpolation makes the plasma frequency about 4% too low."]}, "run_times": {"this_property": ["r²SCAN single point with band energies, 48 runs (8 atoms, 1,944 k-points, spin-polarised): from 30 s (bands at 124 k-points) to 50 s (bands at 320 k-points) on 16 vCPUs (AMD EPYC), summing to 32 min.", "BoltzTraP2, band interpolation and Boltzmann transport, 4 runs (8 atoms): from 7 s (16 bands, 124 irreducible k-points) to 34 s (18 bands, 2,035 irreducible k-points) on 4 vCPUs (AMD EPYC), summing to 62 s.", "BoltzTraP2, band interpolation and Boltzmann transport, 2 runs (8 atoms, 18 bands): 2.4 min (5,517 irreducible k-points) and 18 min (15,613 irreducible k-points) on 32 vCPUs.", "Together these used 19 vCPU-hours."]}}